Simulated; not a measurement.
{"formula": "NbNi2Rh6", "space_group": "C2/m", "property": "electric field gradients and quadrupole couplings", "method": {"name": "r²SCAN", "program": "our DFT code", "known_error": "In our tests on 74 crystals, none a known magnet or with a U, 83 quadrupole couplings lay typically 10% from the measured ones, but small ones can be far off, and in four salts with nearly degenerate d orbitals Fe's Mössbauer splittings were mostly 1.6 to 3 times too large."}, "notes": ["The gradients are for atoms at rest. Vzz is the tensor's principal value of largest size. A coupling is the size of eQVzz/h, for the isotope's tabulated quadrupole moment Q (Stone, IAEA, INDC(NDS)-0833, 2021). A site's number counts its element's sites in the structure's order.", "The gradient at Ni is less sure than the known error says. In our repeats of gradients over 0.3 × 10²¹ V/m² that passed our other checks, our DFT code's and VASP's sizes differed by over a quarter at 17 of 48 sites of Ni and 12 of 44 of Ir, against 4% of all others.", "The gradients are those of the magnetic state, whose order, uneven filling of the orbitals or slight distortion can give a site a gradient or an asymmetry that the structure's symmetry forbids. Where it makes a site's atoms differ, the largest is given. An NQR line leaves out the hyperfine field of that order, which would split it.", "The remaining notes are on the crystal's structure and ground state.", "r²SCAN can give a metal moments that are too large, or that the real one lacks, and can choose the wrong order."], "caution": "Some of these results are doubtful; see the notes after them.", "structure": {"cell": {"a": 8.391, "b": 3.79, "c": 7.985, "beta": 107.18}, "sites": [["Nb", "2a", 0, 0, 0], ["Ni", "4i", 0.327, 0, 0.774], ["Rh", "4i", 0.006, 0, 0.33], ["Rh", "4i", 0.3358, 0, 0.1153], ["Rh", "4i", 0.3348, 0, 0.4475]], "relaxed_in": "r²SCAN", "starting_structure": "a calculated one from the Alexandria database"}, "values": {"sites": {"Nb": {"Vzz_1e21_V_per_m2": -1.8, "asymmetry": 0.37, "Vzz_axis": "at 37° to its shortest bond (to Rh)", "isotope": "93Nb", "quadrupole_coupling_size_MHz": 13.9, "highest_NQR_line_MHz": 2.29}, "Ni": {"Vzz_1e21_V_per_m2": 0.92, "asymmetry": 0.62, "isotope": "61Ni", "quadrupole_coupling_size_MHz": 3.6, "highest_NQR_line_MHz": 1.91}, "Rh1": {"Vzz_1e21_V_per_m2": 0.48, "asymmetry": 0.26}, "Rh2": {"Vzz_1e21_V_per_m2": 2.28, "asymmetry": 0.58}, "Rh3": {"Vzz_1e21_V_per_m2": 1.0, "asymmetry": 0.6}}}, "ground_state": {"method": "r²SCAN", "program": "our DFT code", "energy_above_hull_meV_per_atom": 75, "magnetic_order": "ferromagnetic", "kind_of_order_is_decided_in_this_method": false}, "notes_on_the_results": {"notes": ["By Löwdin's projections, Nb's d orbitals hold 4.17 electrons, and dxy + dx²−y² − (dxz + dyz)/2 − dz² is −0.02, with z along the axis of Vzz. These counts move charge from anions to cations, so they compare only between sites with like neighbours, and to about 0.03 electron. A positive imbalance makes Vzz more positive, but uneven p orbitals, which aren't counted, often outweigh it.", "At Ni, Rh1, Rh2 and Rh3, a coarser mesh of k-points may change the gradient by up to a quarter, or by 0.04 × 10²¹ V/m² where it is small.", "The remaining notes are on the crystal's structure and ground state.", "The magnetic order is undecided, since the lowest states are too close to rank with confidence."]}, "run_times": {"this_property": ["Our DFT code, r²SCAN single point with electric field gradients, 2 runs (9 atoms, spin-polarised): 2.4 min (1,600 k-points) and 4.6 min (3,456 k-points) on 16 vCPUs (AMD EPYC).", "Our DFT code, r²SCAN single point (9 atoms, 784 k-points, spin-polarised): 94 s on 16 vCPUs (AMD EPYC).", "Together these used 2.3 vCPU-hours."]}}